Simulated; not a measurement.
{"material": "amorphous La₀.₇Si₀.₃O₁.₆₅ on Si", "family": "amorphous insulators on silicon, germanium and other cubic channels", "design": {"channel": "Si", "host": "La", "guest": "Si", "share": 0.3, "nitrogen": 0}, "what": "one periodic stack of amorphous La₀.₇Si₀.₃O₁.₆₅ and Si(001), with two interfaces", "formula": "La28O82Si100", "method": "A stack is periodic, with two abrupt interfaces on Si(001), and has no native oxide, interlayer, hydrogen or fixed charge. The insulator has just enough extra anions to take the electrons of the faces' cut bonds. The insulator was melted and quenched between the faces by the learned potential PET-MAD, with every mass set to 25 u, under restraints that keep the channel whole, its back bonds free of anions, the anions apart and the film unpolarised. Then r²SCAN relaxed it for up to about eight steps at one k-point, with the channel's inner planes held, and lined up the two sides by the potentials at their atoms. The insulator's edges are medians over 6 cells of the glass alone, which PET-MAD quenched and r²SCAN relaxed. They are from PBE0 with 1/ε∞ of exact exchange, in one snapshot of PET-MAD's zero-point and 300 K vibrations. The channel's edges are HSE06's at r²SCAN's lattice, with the valence edge raised as spin–orbit coupling raises r²SCAN's. The code is our DFT code, but for the channel's lattice and spin–orbit shift and the glass's ε∞, which are VASP's.", "check_against_measurements": {"summary": "This method failed its check, against internal photoemission from one group on 12 channels and photoemission from seven groups on silicon. Between channels, a change in the insulator's conduction edge over the channel's valence edge was 0.68 eV off (root mean square), where 0.5 was allowed and predicting no change gives 0.70. A change of insulator was 0.69 eV off for electrons, against 0.64, and 0.87 for holes, against 0.92. Without silica, both were about twice as far off as predicting no change. Against internal photoemission, the conduction edges of insulators other than silica lay 0.5 eV too low on silicon, on average, and 0.5 eV too high on germanium. Barriers for holes were 0.7 eV too high on average, and Al₂O₃'s and HfO₂'s on silicon 0.9 to 2.3 eV too high. Nine of the alloy channels weren't compared, SiGe among them. The channel's gap, which the barrier for electrons subtracts, is unchecked, as are the density, the permittivity and the bonds.", "properties": {}}, "caveats": ["The potential feels no long-range field, and it sets where the ions near the interface end up, and so the interface's dipole. Melting eight pairs again in r²SCAN moved their mean barriers by up to 0.7 eV, and the standard errors leave that out.", "A stack has a gap if r²SCAN gives it over 0.3 eV at its one k-point. The others are averaged in, and the mean is unsound if they are the majority.", "By our own rule, a cell is partly crystallised if its cations' strongest Bragg peak is over half a perfect crystal's. Glassy ones have 0.15 to 0.4 of it, and some lie between.", "The hybrid's gaps of these glasses can miss those of real films by about 2 eV either way. Silica's is 9.9 eV against a measured 8.9 (Afanas'ev and Stesmans, 2000)."], "against_photoemission": "This very pair wasn't compared. In the check's AlLaO₃ on Si, the insulator's conduction edge over the channel's valence edge is within 0.1 eV of one group's measured value, and the barrier for holes is 0.36 eV above what follows from that group's gap of the insulator. In the check's LaLuO₃ on Si, the insulator's conduction edge over the channel's valence edge is 0.12 eV below one group's measured value, and the barrier for holes is 0.21 eV above what follows from that group's gap of the insulator. In the check's LaScO₃ on Si, the insulator's conduction edge over the channel's valence edge is 0.18 eV below one group's measured value, and the barrier for holes is within 0.1 eV of what follows from that group's gap of the insulator. This design may miss by another amount.", "this_stack": {"electron_barrier_ev": 2.505, "hole_barrier_ev": 2.416, "r2scan_gap_at_one_k_point_ev": 1.155}, "mean_of_all_stacks": {"electron_barrier_ev": 2.28, "hole_barrier_ev": 2.641, "percent_with_a_gap": 90.0}, "partly_crystallised": false, "strongest_bragg_peak_of_the_cations": 0.2, "mean_atom_of_the_channel_faces": {"bonds_to_insulator_anions": 2.0, "bonds_to_insulator_cations": 0.0, "bonds_along_the_face": 0.0, "share_with_under_four_bonds": 0.0}, "largest_force_left_ev_angstrom": 0.104, "quench_ps": 13.8, "structure_from_learned_potential": {"lattice_angstrom": [[10.88, 0.0, 0.0], [0.0, 10.88, 0.0], [0.0, 0.0, 31.266]], "sites_fractional": [["Si", 0.9866, 0.9852, 0.4388], ["Si", 0.2658, 0.2857, 0.4357], ["Si", 0.0231, 0.5175, 0.4368], ["Si", 0.2192, 0.7313, 0.4323], ["Si", 0.5264, 0.0144, 0.4386], ["Si", 0.7335, 0.2281, 0.4357], ["Si", 0.4854, 0.488, 0.4306], ["Si", 0.7701, 0.7874, 0.4382], ["Si", 0.1246, 0.3808, 0.3903], ["Si", 0.3733, 0.1249, 0.3972], ["Si", 0.1165, 0.8761, 0.3911], ["Si", 0.3737, 0.6319, 0.3913], ["Si", 0.6273, 0.3719, 0.3913], ["Si", 0.8782, 0.1237, 0.3933], ["Si", 0.63, 0.8818, 0.3914], ["Si", 0.874, 0.6302, 0.396], ["Si", 0.0002, 0.25, 0.3489], ["Si", 0.2503, 0.0013, 0.3503], ["Si", 0.996, 0.7485, 0.3481], ["Si", 0.252, 0.5036, 0.3472], ["Si", 0.4977, 0.2466, 0.3492], ["Si", 0.7536, 0.004, 0.3475], ["Si", 0.5028, 0.7538, 0.3488], ["Si", 0.7524, 0.5026, 0.3498], ["Si", 0.125, 0.125, 0.3045], ["Si", 0.375, 0.375, 0.3045], ["Si", 0.125, 0.625, 0.3045], ["Si", 0.375, 0.875, 0.3045], ["Si", 0.625, 0.125, 0.3045], ["Si", 0.875, 0.375, 0.3045], ["Si", 0.625, 0.625, 0.3045], ["Si", 0.875, 0.875, 0.3045], ["Si", 0.0, 0.0, 0.261], ["Si", 0.25, 0.25, 0.261], ["Si", 0.0, 0.5, 0.261], ["Si", 0.25, 0.75, 0.261], ["Si", 0.5, 0.0, 0.261], ["Si", 0.75, 0.25, 0.261], ["Si", 0.5, 0.5, 0.261], ["Si", 0.75, 0.75, 0.261], ["Si", 0.125, 0.375, 0.2175], ["Si", 0.375, 0.125, 0.2175], ["Si", 0.125, 0.875, 0.2175], ["Si", 0.375, 0.625, 0.2175], ["Si", 0.625, 0.375, 0.2175], ["Si", 0.875, 0.125, 0.2175], ["Si", 0.625, 0.875, 0.2175], ["Si", 0.875, 0.625, 0.2175], ["Si", 0.0, 0.25, 0.174], ["Si", 0.25, 0.0, 0.174], ["Si", 0.0, 0.75, 0.174], ["Si", 0.25, 0.5, 0.174], ["Si", 0.5, 0.25, 0.174], ["Si", 0.75, 0.0, 0.174], ["Si", 0.5, 0.75, 0.174], ["Si", 0.75, 0.5, 0.174], ["Si", 0.125, 0.125, 0.1305], ["Si", 0.375, 0.375, 0.1305], ["Si", 0.125, 0.625, 0.1305], ["Si", 0.375, 0.875, 0.1305], ["Si", 0.625, 0.125, 0.1305], ["Si", 0.875, 0.375, 0.1305], ["Si", 0.625, 0.625, 0.1305], ["Si", 0.875, 0.875, 0.1305], ["Si", 0.0023, 0.9981, 0.0873], ["Si", 0.2525, 0.2506, 0.0896], ["Si", 0.0052, 0.4969, 0.0868], ["Si", 0.256, 0.7451, 0.0866], ["Si", 0.5065, 0.9937, 0.0861], ["Si", 0.7541, 0.2455, 0.0858], ["Si", 0.5083, 0.4914, 0.088], ["Si", 0.7506, 0.7498, 0.0876], ["Si", 0.1388, 0.3763, 0.0439], ["Si", 0.3803, 0.1285, 0.0484], ["Si", 0.1308, 0.8731, 0.0447], ["Si", 0.3894, 0.6176, 0.0448], ["Si", 0.6301, 0.3675, 0.0419], ["Si", 0.8806, 0.1216, 0.0417], ["Si", 0.6333, 0.8707, 0.0397], ["Si", 0.878, 0.6241, 0.0463], ["Si", 0.0383, 0.2246, 0.0047], ["Si", 0.2437, 0.024, 0.0058], ["Si", 0.9849, 0.7622, 0.0035], ["Si", 0.2916, 0.4741, 0.0004], ["Si", 0.4853, 0.2551, 0.0005], ["Si", 0.7841, 0.9747, 0.9964], ["Si", 0.5373, 0.7087, 1.0], ["Si", 0.7469, 0.5105, 0.0027], ["O", 0.0793, 0.8517, 0.7685], ["O", 0.9848, 0.9085, 0.6204], ["O", 0.1717, 0.331, 0.7839], ["Si", 0.2447, 0.7555, 0.5272], ["La", 0.9424, 0.9859, 0.8957], ["Si", 0.8102, 0.6075, 0.6981], ["O", 0.1802, 0.3406, 0.6688], ["O", 0.9462, 0.2084, 0.7609], ["La", 0.5313, 0.9602, 0.9294], ["O", 0.8236, 0.3879, 0.5567], ["O", 0.5625, 0.4788, 0.862], ["O", 0.2777, 0.7712, 0.823], ["La", 0.9283, 0.547, 0.6039], ["La", 0.2419, 0.765, 0.95], ["O", 0.1602, 0.5562, 0.6227], ["O", 0.5337, 0.6662, 0.7898], ["O", 0.7827, 0.2705, 0.4823], ["La", 0.9094, 0.2924, 0.8325], ["O", 0.7977, 0.7094, 0.6596], ["O", 0.0466, 0.7008, 0.9627], ["O", 0.8185, 0.4535, 0.9609], ["O", 0.625, 0.8072, 0.8775], ["O", 0.328, 0.2328, 0.8799], ["O", 0.2537, 0.5334, 0.9542], ["La", 0.6075, 0.8472, 0.656], ["O", 0.8911, 0.1027, 0.5583], ["O", 0.3254, 0.8659, 0.5507], ["La", 0.1979, 0.3763, 0.9047], ["La", 0.9818, 0.8309, 0.6938], ["La", 0.0496, 0.1123, 0.6242], ["O", 0.8826, 0.6785, 0.7373], ["O", 0.0523, 0.0425, 0.4806], ["O", 0.1366, 0.8691, 0.8871], ["Si", 0.8996, 0.3644, 0.9303], ["O", 0.7012, 0.7397, 0.4805], ["O", 0.7621, 0.9972, 0.8475], ["La", 0.2812, 0.7304, 0.7488], ["La", 0.6687, 0.1179, 0.5358], ["La", 0.0296, 0.4015, 0.7238], ["O", 0.4713, 0.7492, 0.9562], ["O", 0.3823, 0.3599, 0.984], ["O", 0.5848, 0.2928, 0.7466], ["La", 0.4659, 0.6613, 0.8598], ["Si", 0.231, 0.466, 0.7962], ["La", 0.9605, 0.6778, 0.8049], ["O", 0.7608, 0.083, 0.7224], ["O", 0.1121, 0.7574, 0.5495], ["O", 0.2598, 0.0073, 0.6449], ["O", 0.2143, 0.2608, 0.4837], ["O", 0.6395, 0.7743, 0.7224], ["O", 0.2466, 0.4934, 0.8472], ["O", 0.8732, 0.4762, 0.7963], ["O", 0.0243, 0.1105, 0.8468], ["Si", 0.7425, 0.849, 0.8494], ["Si", 0.8955, 0.1402, 0.7171], ["O", 0.7266, 0.4595, 0.6267], ["O", 0.4467, 0.1874, 0.5389], ["La", 0.2677, 0.7587, 0.6243], ["O", 0.5963, 0.4567, 0.5525], ["O", 0.9248, 0.522, 0.6792], ["O", 0.7374, 0.7872, 0.801], ["O", 0.2527, 0.8041, 0.4769], ["Si", 0.3553, 0.9898, 0.6854], ["Si", 0.3799, 0.132, 0.8465], ["O", 0.9699, 0.4572, 0.48], ["La", 0.5377, 0.781, 0.538], ["Si", 0.1793, 0.4086, 0.621], ["Si", 0.607, 0.7873, 0.7716], ["La", 0.3938, 0.4221, 0.5277], ["O", 0.2811, 0.0166, 0.8388], ["O", 0.4636, 0.3063, 0.6671], ["O", 0.8754, 0.7981, 0.8665], ["O", 0.5391, 0.5341, 0.4758], ["O", 0.6739, 0.9233, 0.5654], ["O", 0.321, 0.9646, 0.9672], ["La", 0.1206, 0.0559, 0.7785], ["Si", 0.2603, 0.8773, 0.8583], ["O", 0.4141, 0.1845, 0.8003], ["O", 0.8123, 0.2672, 0.9067], ["O", 0.986, 0.4257, 0.8938], ["O", 0.3574, 0.4846, 0.7692], ["O", 0.1368, 0.1197, 0.987], ["O", 0.3846, 0.8427, 0.6912], ["La", 0.9985, 0.2546, 0.5232], ["O", 0.643, 0.6085, 0.9856], ["O", 0.7074, 0.5117, 0.715], ["O", 0.6991, 0.2739, 0.8267], ["O", 0.303, 0.3739, 0.5937], ["O", 0.0042, 0.2904, 0.9586], ["O", 0.492, 0.9601, 0.4854], ["O", 0.6297, 0.1227, 0.4509], ["O", 0.3699, 0.8463, 0.8918], ["La", 0.6474, 0.4629, 0.7867], ["O", 0.4881, 0.0443, 0.6688], ["O", 0.8787, 0.8852, 0.4564], ["O", 0.6443, 0.2494, 0.5968], ["O", 0.5101, 0.0869, 0.8675], ["O", 0.7438, 0.0096, 0.9484], ["La", 0.2803, 0.0551, 0.5097], ["O", 0.4842, 0.7515, 0.61], ["Si", 0.6933, 0.3871, 0.5837], ["La", 0.9108, 0.8702, 0.5529], ["La", 0.3981, 0.1841, 0.6122], ["O", 0.0578, 0.3527, 0.5952], ["O", 0.8955, 0.875, 0.9868], ["La", 0.6715, 0.3087, 0.6784], ["O", 0.8339, 0.6632, 0.5521], ["O", 0.9016, 0.2451, 0.6801], ["O", 0.5358, 0.1847, 0.9589], ["O", 0.298, 0.0599, 0.7271], ["O", 0.1339, 0.5649, 0.774], ["O", 0.5321, 0.909, 0.7839], ["O", 0.1625, 0.7366, 0.6888], ["La", 0.7598, 0.5266, 0.4989], ["La", 0.597, 0.2926, 0.8917], ["O", 0.1296, 0.6195, 0.449], ["La", 0.6266, 0.1004, 0.7872], ["La", 0.3722, 0.2853, 0.7315], ["O", 0.3286, 0.6338, 0.5334], ["O", 0.1752, 0.1281, 0.5659], ["O", 0.0073, 0.0448, 0.7064], ["O", 0.3778, 0.3864, 0.4467]]}, "structure_after_r2scan": {"lattice_angstrom": [[10.88, 0.0, 0.0], [0.0, 10.88, 0.0], [0.0, 0.0, 31.266]], "sites_fractional": [["Si", 0.9817, 0.9853, 0.4352], ["Si", 0.2627, 0.2853, 0.4344], ["Si", 0.0167, 0.5151, 0.4352], ["Si", 0.2128, 0.7293, 0.4297], ["Si", 0.5205, 0.0119, 0.4363], ["Si", 0.7266, 0.2266, 0.4337], ["Si", 0.4801, 0.4919, 0.4306], ["Si", 0.7688, 0.7843, 0.4367], ["Si", 0.1212, 0.3796, 0.3894], ["Si", 0.3691, 0.1244, 0.3962], ["Si", 0.1135, 0.8757, 0.3889], ["Si", 0.3702, 0.6322, 0.3901], ["Si", 0.6231, 0.3753, 0.3912], ["Si", 0.8727, 0.1245, 0.3915], ["Si", 0.6273, 0.8793, 0.3906], ["Si", 0.8715, 0.6294, 0.3946], ["Si", 0.9986, 0.2488, 0.348], ["Si", 0.2492, 0.0004, 0.3492], ["Si", 0.9942, 0.7464, 0.3469], ["Si", 0.25, 0.5018, 0.3466], ["Si", 0.4962, 0.2466, 0.349], ["Si", 0.7508, 0.0017, 0.3467], ["Si", 0.5015, 0.7523, 0.3479], ["Si", 0.7508, 0.5015, 0.3491], ["Si", 0.125, 0.125, 0.3045], ["Si", 0.375, 0.375, 0.3045], ["Si", 0.125, 0.625, 0.3045], ["Si", 0.375, 0.875, 0.3045], ["Si", 0.625, 0.125, 0.3045], ["Si", 0.875, 0.375, 0.3045], ["Si", 0.625, 0.625, 0.3045], ["Si", 0.875, 0.875, 0.3045], ["Si", 0.0, 0.0, 0.261], ["Si", 0.25, 0.25, 0.261], ["Si", 0.0, 0.5, 0.261], ["Si", 0.25, 0.75, 0.261], ["Si", 0.5, 0.0, 0.261], ["Si", 0.75, 0.25, 0.261], ["Si", 0.5, 0.5, 0.261], ["Si", 0.75, 0.75, 0.261], ["Si", 0.125, 0.375, 0.2175], ["Si", 0.375, 0.125, 0.2175], ["Si", 0.125, 0.875, 0.2175], ["Si", 0.375, 0.625, 0.2175], ["Si", 0.625, 0.375, 0.2175], ["Si", 0.875, 0.125, 0.2175], ["Si", 0.625, 0.875, 0.2175], ["Si", 0.875, 0.625, 0.2175], ["Si", 0.0, 0.25, 0.174], ["Si", 0.25, 0.0, 0.174], ["Si", 0.0, 0.75, 0.174], ["Si", 0.25, 0.5, 0.174], ["Si", 0.5, 0.25, 0.174], ["Si", 0.75, 0.0, 0.174], ["Si", 0.5, 0.75, 0.174], ["Si", 0.75, 0.5, 0.174], ["Si", 0.125, 0.125, 0.1305], ["Si", 0.375, 0.375, 0.1305], ["Si", 0.125, 0.625, 0.1305], ["Si", 0.375, 0.875, 0.1305], ["Si", 0.625, 0.125, 0.1305], ["Si", 0.875, 0.375, 0.1305], ["Si", 0.625, 0.625, 0.1305], ["Si", 0.875, 0.875, 0.1305], ["Si", 0.9999, 0.0, 0.0869], ["Si", 0.2505, 0.2527, 0.0889], ["Si", 0.0031, 0.4986, 0.0865], ["Si", 0.2532, 0.748, 0.0864], ["Si", 0.5042, 0.9955, 0.0862], ["Si", 0.7521, 0.2471, 0.0856], ["Si", 0.5067, 0.4925, 0.0878], ["Si", 0.7498, 0.7494, 0.0877], ["Si", 0.135, 0.379, 0.0428], ["Si", 0.3776, 0.1293, 0.0477], ["Si", 0.1275, 0.8759, 0.0441], ["Si", 0.3859, 0.62, 0.0453], ["Si", 0.6268, 0.3682, 0.0413], ["Si", 0.8754, 0.1217, 0.0409], ["Si", 0.6301, 0.8706, 0.0409], ["Si", 0.874, 0.6233, 0.0453], ["Si", 0.0312, 0.2282, 0.0039], ["Si", 0.2385, 0.0292, 0.0045], ["Si", 0.98, 0.7634, 0.0031], ["Si", 0.2898, 0.478, 0.0001], ["Si", 0.4808, 0.2568, 0.9995], ["Si", 0.7768, 0.972, 0.9964], ["Si", 0.5314, 0.7138, 0.0003], ["Si", 0.739, 0.5133, 0.0011], ["O", 0.0545, 0.8469, 0.7643], ["O", 0.9724, 0.8985, 0.6174], ["O", 0.1409, 0.3373, 0.7887], ["Si", 0.2289, 0.7503, 0.5241], ["La", 0.9196, 0.9842, 0.8926], ["Si", 0.7823, 0.6049, 0.6952], ["O", 0.1653, 0.3388, 0.6684], ["O", 0.9392, 0.2109, 0.7571], ["La", 0.5202, 0.9624, 0.9252], ["O", 0.8097, 0.3718, 0.5561], ["O", 0.5404, 0.4802, 0.8586], ["O", 0.2524, 0.7837, 0.8199], ["La", 0.9078, 0.5296, 0.6032], ["La", 0.2338, 0.7711, 0.9499], ["O", 0.1375, 0.5461, 0.619], ["O", 0.5046, 0.6699, 0.7846], ["O", 0.7754, 0.2689, 0.48], ["La", 0.8978, 0.2949, 0.8292], ["O", 0.7753, 0.7033, 0.6554], ["O", 0.0414, 0.6994, 0.9627], ["O", 0.8043, 0.4551, 0.9582], ["O", 0.6012, 0.8013, 0.875], ["O", 0.3058, 0.2434, 0.8779], ["O", 0.2531, 0.54, 0.9542], ["La", 0.585, 0.8363, 0.6503], ["O", 0.8689, 0.0833, 0.5504], ["O", 0.3094, 0.8587, 0.5485], ["La", 0.1846, 0.3901, 0.904], ["La", 0.9595, 0.8238, 0.6904], ["La", 0.0374, 0.103, 0.6229], ["O", 0.8557, 0.6764, 0.734], ["O", 0.0509, 0.0485, 0.4749], ["O", 0.1174, 0.8726, 0.8876], ["Si", 0.8867, 0.3633, 0.9287], ["O", 0.7031, 0.7356, 0.4793], ["O", 0.7307, 0.9941, 0.8467], ["La", 0.2586, 0.7297, 0.7462], ["La", 0.6531, 0.1038, 0.5338], ["La", 0.0116, 0.4061, 0.7227], ["O", 0.4633, 0.7616, 0.9579], ["O", 0.3801, 0.3642, 0.9839], ["O", 0.5581, 0.2958, 0.7458], ["La", 0.4378, 0.6604, 0.8547], ["Si", 0.2079, 0.4702, 0.7961], ["La", 0.9357, 0.6812, 0.8012], ["O", 0.7389, 0.1016, 0.7225], ["O", 0.0936, 0.7534, 0.5439], ["O", 0.2415, 0.0074, 0.6416], ["O", 0.2117, 0.2632, 0.4826], ["O", 0.6206, 0.7775, 0.7187], ["O", 0.2349, 0.5078, 0.846], ["O", 0.8534, 0.4749, 0.7921], ["O", 0.9949, 0.0999, 0.8405], ["Si", 0.7171, 0.8455, 0.8468], ["Si", 0.8784, 0.144, 0.7147], ["O", 0.7013, 0.45, 0.6235], ["O", 0.4307, 0.1789, 0.5371], ["La", 0.2461, 0.7469, 0.6212], ["O", 0.5817, 0.4298, 0.5477], ["O", 0.8943, 0.513, 0.6779], ["O", 0.7111, 0.7852, 0.7982], ["O", 0.2453, 0.8023, 0.4742], ["Si", 0.3362, 0.9832, 0.6821], ["Si", 0.3555, 0.1401, 0.8452], ["O", 0.9621, 0.4541, 0.478], ["La", 0.5193, 0.7672, 0.534], ["Si", 0.1617, 0.3989, 0.6194], ["Si", 0.5829, 0.79, 0.7675], ["La", 0.3763, 0.4129, 0.5264], ["O", 0.2572, 0.0238, 0.8401], ["O", 0.4461, 0.2979, 0.6656], ["O", 0.8518, 0.7966, 0.8631], ["O", 0.5273, 0.5432, 0.4759], ["O", 0.6507, 0.9095, 0.5649], ["O", 0.3117, 0.9729, 0.9643], ["La", 0.1008, 0.0495, 0.7757], ["Si", 0.2391, 0.8825, 0.8579], ["O", 0.3847, 0.1851, 0.7976], ["O", 0.8005, 0.2651, 0.905], ["O", 0.9722, 0.4251, 0.892], ["O", 0.3292, 0.4828, 0.7659], ["O", 0.1313, 0.1254, 0.9866], ["O", 0.3603, 0.8347, 0.6864], ["La", 0.9854, 0.2417, 0.521], ["O", 0.6352, 0.6124, 0.9848], ["O", 0.6754, 0.5136, 0.7117], ["O", 0.6844, 0.2771, 0.8245], ["O", 0.2853, 0.3652, 0.5919], ["O", 0.9913, 0.2928, 0.9581], ["O", 0.4868, 0.9554, 0.4828], ["O", 0.6235, 0.1203, 0.4481], ["O", 0.3515, 0.8453, 0.8898], ["La", 0.6265, 0.4645, 0.7845], ["O", 0.4705, 0.0335, 0.6652], ["O", 0.8769, 0.8841, 0.4536], ["O", 0.6308, 0.2319, 0.5965], ["O", 0.4877, 0.0968, 0.8655], ["O", 0.7304, 0.0044, 0.9487], ["La", 0.2686, 0.0494, 0.508], ["O", 0.4618, 0.7352, 0.6055], ["Si", 0.677, 0.3693, 0.5817], ["La", 0.8913, 0.8552, 0.5513], ["La", 0.3877, 0.1766, 0.6108], ["O", 0.0419, 0.3374, 0.5944], ["O", 0.8906, 0.8756, 0.9859], ["La", 0.6534, 0.3051, 0.6781], ["O", 0.8173, 0.6473, 0.5512], ["O", 0.8867, 0.2452, 0.6767], ["O", 0.5282, 0.1884, 0.9571], ["O", 0.2789, 0.0521, 0.7239], ["O", 0.1114, 0.5694, 0.7737], ["O", 0.51, 0.913, 0.7794], ["O", 0.1393, 0.7249, 0.6857], ["La", 0.749, 0.5146, 0.4982], ["La", 0.5846, 0.2971, 0.8896], ["O", 0.1239, 0.6175, 0.4465], ["La", 0.6014, 0.1039, 0.7861], ["La", 0.3487, 0.2855, 0.7289], ["O", 0.3088, 0.6259, 0.5301], ["O", 0.1505, 0.1192, 0.5613], ["O", 0.9798, 0.038, 0.7036], ["O", 0.3757, 0.3855, 0.4444]]}, "definitions": "The barrier for holes is the channel's valence edge less the insulator's, and that for electrons is the insulator's conduction edge less the channel's. By our own rule, the glass's valence edge passes over one filled level for every 20 anions, which in oxides usually puts it 0.2 to 0.7 eV under the highest, and with nitrogen can put it further. Its conduction edge passes over up to as many empty levels that are spread over fewer than ten atoms.", "run_times": ["r²SCAN and HSE06 on the channel's crystal in our DFT code (8 atoms): 26 s on 16 vCPUs (Intel Xeon).", "melt, quench and vibrations of the glass with PET-MAD, 6 runs (98 atoms): 1,743 to 2,119 s each on 4 vCPUs (AMD EPYC).", "r²SCAN relaxation of the glass in our DFT code, 6 runs (98 atoms): 202 to 848 s each on 16 vCPUs (AMD EPYC, Intel Xeon).", "levels of the glass in our DFT code, once with HSE06 and twice with dielectric-dependent PBE0, 6 runs (98 atoms): 207 to 514 s each on 16 vCPUs (AMD EPYC).", "melt and quench of the insulator on the channel with PET-MAD, 10 runs (210 atoms): 507 to 1,157 s each on 16 vCPUs (AMD EPYC, Intel Xeon).", "r²SCAN relaxation of the stack in our DFT code, 10 runs (210 atoms): 143 to 371 s each on 16 vCPUs (AMD EPYC, Intel Xeon)."]}